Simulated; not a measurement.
{"series": "The ions of Ni(CO)ₙ, in the gas", "what_changes": "the number of CO ligands, n", "about": "These values are gathered from the members' own records, and the series may have further members that aren't given here. A pair of members is compared in the methods that have both. The methods disagree on it if two put it in opposite orders, each by more than any stated margin, and it's otherwise too close to tell if one is within that margin. Signs are counted likewise. A percentage is null where the mean size is within the margin. Agreement between methods doesn't show that they're right.", "quantities": [{"quantity": "the vertical ionisation energy, in eV", "methods_and_checks": ["Single points in PySCF, in a triple-zeta basis with diffuse functions (quadruple zeta for CCSD(T)), on ωB97X-D3(BJ) structures, with a shared spin–orbit shift and, unless the value is vertical, zero-point energy. A member may never have been made. The check that follows covers only the members that are marked as within it. On 24 measured vertical ionisation energies of transition metals' compounds (d⁰ and d¹⁰ halides and oxides, metallocenes and two carbonyls), ωB97M-V is off by a mean of 0.22 eV (2.3%), which passes the limit of 5% that was set beforehand, as do its trends."], "members": [{"member": "Ni(CO)", "note": "ωB97M-V is 0.53 eV from CCSD(T) for this value, so the main value is unsure. CCSD(T) is unsure, since its triples move it by 0.93 eV for this value. Its own record has more doubts.", "ωB97M-V": 7.5, "PBE0-D3(BJ)": 7.6, "r²SCAN-D4": 8.11, "B2GP-PLYP-D3(BJ)": 8.94, "CCSD(T)": 8.03}, {"member": "Ni(CO)2", "note": "ωB97M-V is 0.52 eV from CCSD(T) for this value, so the main value is unsure. CCSD(T) is unsure, since its triples move it by 0.98 eV for this value. Its own record has more doubts.", "ωB97M-V": 7.71, "PBE0-D3(BJ)": 7.87, "r²SCAN-D4": 8.44, "B2GP-PLYP-D3(BJ)": 9.28, "CCSD(T)": 8.23}, {"member": "Ni(CO)3", "note": "ωB97M-V is 0.51 eV from CCSD(T) for this value, so the main value is unsure. CCSD(T) is unsure, since its triples move it by 0.97 eV for this value. Its own record has more doubts.", "ωB97M-V": 8.22, "PBE0-D3(BJ)": 8.37, "r²SCAN-D4": 8.94, "B2GP-PLYP-D3(BJ)": 9.98, "CCSD(T)": 8.73}, {"member": "Ni(CO)4", "note": "ωB97M-V is 0.55 eV from CCSD(T) for this value, so the main value is unsure. CCSD(T) is unsure, since its triples move it by 1.01 eV for this value. Its own record has more doubts.", "ωB97M-V": 8.4, "PBE0-D3(BJ)": 8.58, "r²SCAN-D4": 9.11, "B2GP-PLYP-D3(BJ)": 10.58, "CCSD(T)": 8.95}], "agreement": {"margin": 0.05, "all methods": {"on_each_member's_sign": {"agree": 4, "disagree": 0}, "on_each_pair's_order": {"agree": 6, "disagree": 0}}, "PBE0-D3(BJ) against ωB97M-V": {"on_each_member's_sign": {"agree": 4, "disagree": 0}, "on_each_pair's_order": {"agree": 6, "disagree": 0}, "mean_difference": 0.147, "mean_absolute_difference_as_percent_of_the_mean_size": 1.9, "mean_absolute_difference_in_changes_between_members_as_percent_of_their_mean_size": 7.8}, "r²SCAN-D4 against ωB97M-V": {"on_each_member's_sign": {"agree": 4, "disagree": 0}, "on_each_pair's_order": {"agree": 6, "disagree": 0}, "mean_difference": 0.692, "mean_absolute_difference_as_percent_of_the_mean_size": 8.7, "mean_absolute_difference_in_changes_between_members_as_percent_of_their_mean_size": 11.5}, "B2GP-PLYP-D3(BJ) against ωB97M-V": {"on_each_member's_sign": {"agree": 4, "disagree": 0}, "on_each_pair's_order": {"agree": 6, "disagree": 0}, "mean_difference": 1.74, "mean_absolute_difference_as_percent_of_the_mean_size": 21.8, "mean_absolute_difference_in_changes_between_members_as_percent_of_their_mean_size": 75.1}, "CCSD(T) against ωB97M-V": {"on_each_member's_sign": {"agree": 4, "disagree": 0}, "on_each_pair's_order": {"agree": 6, "disagree": 0}, "mean_difference": 0.527, "mean_absolute_difference_as_percent_of_the_mean_size": 6.6, "mean_absolute_difference_in_changes_between_members_as_percent_of_their_mean_size": 4.0}}}, {"quantity": "the adiabatic ionisation energy, in eV", "methods_and_checks": ["Single points in PySCF, in a triple-zeta basis with diffuse functions (quadruple zeta for CCSD(T)), on ωB97X-D3(BJ) structures, with a shared spin–orbit shift and, unless the value is vertical, zero-point energy. A member may never have been made. Each ion has the lowest form that any start reached. Other isomers weren't searched for, and may lie lower. The check that follows covers only the members that are marked as within it. On 23 measured adiabatic ionisation energies of transition metals' compounds (small oxides, carbonyls, Cp compounds and three monofluorides), ωB97M-V is off by a mean of 0.22 eV (2.9%), which passes the limit of 5% that was set beforehand, as do its trends."], "members": [{"member": "Ni(CO)", "note": "It's within the check. ωB97M-V is 0.69 eV from CCSD(T) for this value, so the main value is unsure. CCSD(T) is unsure, since its triples move it by 1.11 eV for this value. Its own record has more doubts.", "ωB97M-V": 7.11, "PBE0-D3(BJ)": 7.32, "r²SCAN-D4": 8.04, "B2GP-PLYP-D3(BJ)": 8.67, "CCSD(T)": 7.8}, {"member": "Ni(CO)2", "note": "It's within the check. ωB97M-V is 0.65 eV from CCSD(T) for this value, so the main value is unsure. CCSD(T) is unsure, since its triples move it by 1.19 eV for this value. Its own record has more doubts.", "ωB97M-V": 7.22, "PBE0-D3(BJ)": 7.5, "r²SCAN-D4": 8.31, "B2GP-PLYP-D3(BJ)": 8.99, "CCSD(T)": 7.87}, {"member": "Ni(CO)3", "note": "It's within the check. ωB97M-V is 0.62 eV from CCSD(T) for this value, so the main value is unsure. CCSD(T) is unsure, since its triples move it by 1.15 eV for this value. Its own record has more doubts.", "ωB97M-V": 7.57, "PBE0-D3(BJ)": 7.85, "r²SCAN-D4": 8.65, "B2GP-PLYP-D3(BJ)": 9.56, "CCSD(T)": 8.19}, {"member": "Ni(CO)4", "note": "It's within the check. ωB97M-V's adiabatic ionisation energy is 0.58 eV (7%) below the measured value that our check had for this molecule. CCSD(T) is within 0.27 eV of it. ωB97M-V is 0.85 eV from CCSD(T) for this value, so the main value is unsure. Its own record has more doubts.", "ωB97M-V": 7.74, "PBE0-D3(BJ)": 8.07, "r²SCAN-D4": 8.9, "B2GP-PLYP-D3(BJ)": 10.26, "CCSD(T)": 8.59}], "agreement": {"margin": 0.05, "all methods": {"on_each_member's_sign": {"agree": 4, "disagree": 0}, "on_each_pair's_order": {"agree": 6, "disagree": 0}}, "PBE0-D3(BJ) against ωB97M-V": {"on_each_member's_sign": {"agree": 4, "disagree": 0}, "on_each_pair's_order": {"agree": 6, "disagree": 0}, "mean_difference": 0.275, "mean_absolute_difference_as_percent_of_the_mean_size": 3.7, "mean_absolute_difference_in_changes_between_members_as_percent_of_their_mean_size": 16.1}, "r²SCAN-D4 against ωB97M-V": {"on_each_member's_sign": {"agree": 4, "disagree": 0}, "on_each_pair's_order": {"agree": 6, "disagree": 0}, "mean_difference": 1.06, "mean_absolute_difference_as_percent_of_the_mean_size": 14.4, "mean_absolute_difference_in_changes_between_members_as_percent_of_their_mean_size": 31.3}, "B2GP-PLYP-D3(BJ) against ωB97M-V": {"on_each_member's_sign": {"agree": 4, "disagree": 0}, "on_each_pair's_order": {"agree": 6, "disagree": 0}, "mean_difference": 1.96, "mean_absolute_difference_as_percent_of_the_mean_size": 26.5, "mean_absolute_difference_in_changes_between_members_as_percent_of_their_mean_size": 138.4}, "CCSD(T) against ωB97M-V": {"on_each_member's_sign": {"agree": 4, "disagree": 0}, "on_each_pair's_order": {"agree": 6, "disagree": 0}, "mean_difference": 0.702, "mean_absolute_difference_as_percent_of_the_mean_size": 9.5, "mean_absolute_difference_in_changes_between_members_as_percent_of_their_mean_size": 32.6}}}, {"quantity": "the adiabatic electron affinity, in eV", "methods_and_checks": ["Single points in PySCF, in a triple-zeta basis with diffuse functions (quadruple zeta for CCSD(T)), on ωB97X-D3(BJ) structures, with a shared spin–orbit shift and, unless the value is vertical, zero-point energy. A member may never have been made. Each ion has the lowest form that any start reached. Other isomers weren't searched for, and may lie lower. The check that follows covers only the members that are marked as within it. On 36 measured adiabatic electron affinities of transition metals' compounds (mostly oxides and carbonyls, with only two halides), ωB97M-V is off by a mean of 0.20 eV (9.8%), which passes the limit of 12% that was set beforehand, as do its trends."], "members": [{"member": "Ni(CO)", "note": "It's within the check. ωB97M-V's adiabatic electron affinity is 0.43 eV (53%) below the measured value that our check had for this molecule. CCSD(T) is within 0.11 eV of it.", "ωB97M-V": 0.38, "PBE0-D3(BJ)": 0.62, "r²SCAN-D4": 0.85, "B2GP-PLYP-D3(BJ)": 0.69, "CCSD(T)": 0.7}, {"member": "Ni(CO)2", "note": "It's within the check. The double hybrid lies 1.76 eV outside the other functionals' range for this value. Either side may be wrong, as where one determinant describes a species badly. In the reference determinant of CCSD(T), Ni(CO)2⁻ is a mixture of spins (⟨S²⟩ is 1.10, against 0.75 for a pure doublet), which makes CCSD(T) and B2GP-PLYP-D3(BJ) less sure.", "ωB97M-V": 0.46, "PBE0-D3(BJ)": 0.67, "r²SCAN-D4": 0.78, "B2GP-PLYP-D3(BJ)": -1.3, "CCSD(T)": 0.38}, {"member": "Ni(CO)3", "note": "It's within the check. In the reference determinant of B2GP-PLYP-D3(BJ), Ni(CO)3⁻ is a mixture of spins (⟨S²⟩ is 0.99, against 0.75 for a pure doublet), which makes B2GP-PLYP-D3(BJ) less sure.", "ωB97M-V": 0.89, "PBE0-D3(BJ)": 1.21, "r²SCAN-D4": 1.48, "B2GP-PLYP-D3(BJ)": 0.88, "CCSD(T)": 1.07}, {"member": "Ni(CO)4", "note": "It's within the check. In ωB97M-V the anion lies above the neutral and a free electron, so it's at best metastable. In the reference determinant of B2GP-PLYP-D3(BJ), Ni(CO)4⁻ is a mixture of spins (⟨S²⟩ is 0.96, against 0.75 for a pure doublet), which makes B2GP-PLYP-D3(BJ) less sure.", "ωB97M-V": -0.07, "PBE0-D3(BJ)": 0.28, "r²SCAN-D4": 0.49, "B2GP-PLYP-D3(BJ)": -0.46, "CCSD(T)": -0.13}], "agreement": {"margin": 0.05, "all methods": {"on_each_member's_sign": {"agree": 2, "disagree": 2}, "on_each_pair's_order": {"agree": 4, "disagree": 2}}, "PBE0-D3(BJ) against ωB97M-V": {"on_each_member's_sign": {"agree": 3, "disagree": 1}, "on_each_pair's_order": {"agree": 5, "disagree": 0, "too_close_to_tell": 1}, "mean_difference": 0.28, "mean_absolute_difference_as_percent_of_the_mean_size": 62.2, "mean_absolute_difference_in_changes_between_members_as_percent_of_their_mean_size": 16.9}, "r²SCAN-D4 against ωB97M-V": {"on_each_member's_sign": {"agree": 3, "disagree": 1}, "on_each_pair's_order": {"agree": 5, "disagree": 1}, "mean_difference": 0.485, "mean_absolute_difference_as_percent_of_the_mean_size": 107.8, "mean_absolute_difference_in_changes_between_members_as_percent_of_their_mean_size": 30.4}, "B2GP-PLYP-D3(BJ) against ωB97M-V": {"on_each_member's_sign": {"agree": 3, "disagree": 1}, "on_each_pair's_order": {"agree": 4, "disagree": 2}, "mean_difference": -0.463, "mean_absolute_difference_as_percent_of_the_mean_size": 137.2, "mean_absolute_difference_in_changes_between_members_as_percent_of_their_mean_size": 222.6}, "CCSD(T) against ωB97M-V": {"on_each_member's_sign": {"agree": 4, "disagree": 0}, "on_each_pair's_order": {"agree": 5, "disagree": 1}, "mean_difference": 0.09, "mean_absolute_difference_as_percent_of_the_mean_size": 35.6, "mean_absolute_difference_in_changes_between_members_as_percent_of_their_mean_size": 48.6}}}, {"quantity": "the peak of the total cross section for ionisation by electrons, in Å²", "methods_and_checks": ["The binary-encounter-Bethe (BEB) model, on PySCF's Hartree–Fock orbitals with its threshold moved to DFT's ionisation energy, or on G₀W₀'s levels from ωB97X-D3(BJ). Both have core potentials beyond Ne. On 1 measured peak cross section of a transition metal's compound, BEB on Hartree–Fock's levels is off by 0.30 Å² (2.0%), but that is too few to judge."], "members": [{"member": "Ni(CO)", "BEB on Hartree–Fock's levels": 6.68, "BEB on G₀W₀'s levels": 8.5}, {"member": "Ni(CO)2", "BEB on Hartree–Fock's levels": 8.68, "BEB on G₀W₀'s levels": 10.8}, {"member": "Ni(CO)3", "BEB on Hartree–Fock's levels": 10.8, "BEB on G₀W₀'s levels": 13.1}, {"member": "Ni(CO)4", "BEB on Hartree–Fock's levels": 13.4, "BEB on G₀W₀'s levels": 15.5}], "agreement": {"BEB on G₀W₀'s levels against BEB on Hartree–Fock's levels": {"on_each_member's_sign": {"agree": 4, "disagree": 0}, "on_each_pair's_order": {"agree": 6, "disagree": 0}, "mean_difference": 2.08, "mean_absolute_difference_as_percent_of_the_mean_size": 21.1, "mean_absolute_difference_in_changes_between_members_as_percent_of_their_mean_size": 6.6}}}, {"quantity": "the mean static electronic polarisability, in Å³", "methods_and_checks": ["ωB97M-V without its VV10 term, in PySCF, with all electrons in x2c-TZVPPall and diffuse functions. The polarisability is the electronic part alone, from the dipole in small static fields. The check that follows covers only the members that are marked as within it. On 16 measured polarisabilities (of hydrides, halides, three metallocenes and OsO4), ωB97M-V is off by a mean of 0.31 Å³ (3.6%), which passes the limit of 6% that was set beforehand, as do its trends."], "members": [{"member": "Ni(CO)", "ωB97M-V": 6.84}, {"member": "Ni(CO)2", "ωB97M-V": 9.26}, {"member": "Ni(CO)3", "ωB97M-V": 11.0}, {"member": "Ni(CO)4", "ωB97M-V": 12.9}]}]}